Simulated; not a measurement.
{"formula": "Cs2PbNiCl6", "space_group": "Fm-3m", "property": "effective masses", "method": {"name": "r²SCAN+U+rVV10 without spin–orbit coupling or phonons, as the bare bands' conductivity masses, averaged over each edge's carriers at 300 K", "program": "The DFT code and BoltzTraP2 26.3.1"}, "notes": ["The distance to the next band is the least at one k-point, among the states within 0.1 eV of the edge.", "The masses are averaged over magnetic domains.", "Spin–orbit coupling on its heavy atoms can change the masses markedly.", "The moments are held in their order, which a real crystal may have lost at 300 K. Another order, even of nearly the same energy, can halve or double a heavy mass.", "These masses can depend strongly on the U, and with the same U two codes differed by a quarter in one of our tests. Real carriers in such a crystal may hop as small polarons, which are left out.", "The remaining notes are on the crystal's structure and ground state.", "In our tests on five chlorides and bromides, the gap in r²SCAN with a U was up to 1.5 eV too narrow.", "With spin–orbit coupling a gap in r²SCAN+U+rVV10 is usually too narrow, so it needn't be nearer the real one than the gap without.", "r²SCAN+U+rVV10 can choose the wrong magnetic order, or give one to a crystal that really has none."], "caution": "Some of these results are doubtful; see the notes after them.", "structure": {"cell": {"a": 10.477}, "sites": [["Cs", "8c", 0.25, 0.25, 0.25], ["Pb", "4a", 0, 0, 0], ["Ni", "4b", 0.5, 0.5, 0.5], ["Cl", "24e", 0.2693, 0, 0]], "relaxed_in": "r²SCAN+U+rVV10 (U = 2.4 eV on Ni)", "starting_structure": "a calculated one from the Alexandria database"}, "values": {"electron_mass_mₑ": 4.3, "electron_density_of_states_mass_mₑ": 9.2, "effective_density_of_conduction_states_at_300_K_per_cm3": 7.1e+20, "distance_to_the_next_conduction_band_of_its_spin_eV": 0.0, "hole_mass_mₑ": 0.92, "hole_density_of_states_mass_mₑ": 1.8, "effective_density_of_valence_states_at_300_K_per_cm3": 6.2e+19, "distance_to_the_next_valence_band_of_its_spin_eV": 0.37}, "ground_state": {"method": "r²SCAN+U+rVV10", "program": "dft", "energy_above_hull_meV_per_atom": 21, "magnetic_order": "antiferromagnetic"}, "notes_on_the_results": {"notes": ["The magnetic cell is twice as large as the crystal's primitive cell. That folds the bands, so the next band can be the same one, brought from another wavevector."], "on_the_method": {"known_error": "We have no test on magnets or on bands as narrow as its electrons', whose masses depend strongly on the functional and the U, and whose real carriers often hop as small polarons."}}, "run_times": {"this_property": ["r²SCAN+U+rVV10 single point with band energies, 7 runs (20 atoms, 64 k-points, spin-polarised): from 26 s (bands at 16 k-points) to 3.4 min (bands at 320 k-points) on 16 vCPUs, summing to 9.0 min.", "BoltzTraP2, band interpolation and Boltzmann transport (20 atoms, 8 bands, 379 irreducible k-points): 6 s on 4 vCPUs (AMD EPYC).", "Together these used 2.4 vCPU-hours."]}}